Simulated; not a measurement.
{"formula": "Sr2PtAgAl4", "space_group": "Amm2", "property": "electric field gradients and quadrupole couplings", "method": {"name": "r²SCAN", "program": "dft", "known_error": "These runs use's own PAW data, which differ from the ground state's."}, "notes": ["The gradients are for atoms at rest. Vzz is the tensor's principal value of largest size. A coupling is the size of eQVzz/h, for the isotope's tabulated quadrupole moment Q (Stone, IAEA, INDC(NDS)-0833, 2021). A site's number counts its element's sites in the structure's order.", "Spin–orbit coupling is left out, which can move the gradients at and beside Pt. In our tests it moved some heavy elements' by next to nothing, and Bi's in Bi₂Se₃ by over half.", "We haven't compared a gradient at Pt with measurement, so the known error doesn't cover it."], "caution": "Some of these results are doubtful; see the notes after them.", "structure": {"cell": {"a": 7.42, "b": 4.27, "c": 11.599}, "sites": [["Sr", "2a", 0, 0, 0], ["Sr", "2b", 0.5, 0, 0.0984], ["Pt", "2a", 0, 0, 0.2698], ["Ag", "2b", 0.5, 0, 0.8246], ["Al", "4c", 0.1811, 0, 0.7261], ["Al", "4c", 0.3019, 0, 0.3725]], "relaxed_in": "r²SCAN", "starting_structure": "a calculated one from the Open Quantum Materials Database"}, "values": {"sites": {"Sr1": {"Vzz_1e21_V_per_m2": -7.88, "asymmetry": 0.78, "isotope": "87Sr", "quadrupole_coupling_size_MHz": 58.1, "highest_NQR_line_MHz": 9.19}, "Sr2": {"Vzz_1e21_V_per_m2": 5.6, "asymmetry": 0.82, "isotope": "87Sr", "quadrupole_coupling_size_MHz": 41.3, "highest_NQR_line_MHz": 6.49}, "Pt": {"Vzz_1e21_V_per_m2": 18.1, "asymmetry": 0.9, "Vzz_axis": "along c"}, "Ag": {"Vzz_1e21_V_per_m2": 5.47, "asymmetry": 0.06}, "Al1": {"Vzz_1e21_V_per_m2": 3.21, "asymmetry": 0.33, "isotope": "27Al", "quadrupole_coupling_size_MHz": 11.4, "highest_NQR_line_MHz": 3.35}, "Al2": {"Vzz_1e21_V_per_m2": 2.06, "asymmetry": 0.62, "isotope": "27Al", "quadrupole_coupling_size_MHz": 7.31, "highest_NQR_line_MHz": 2.06}}}, "ground_state": {"method": "r²SCAN", "program": "dft", "energy_above_hull_meV_per_atom": 39, "magnetic_order": "none"}, "notes_on_the_results": {"notes": ["By Löwdin's projections in the DFT code, Pt's d orbitals hold 9.04 electrons, and dxy + dx²−y² − (dxz + dyz)/2 − dz² is −0.10, with z along the axis of Vzz. These counts move charge from anions to cations, so they compare only between sites with like neighbours, and to about 0.03 electron. A positive imbalance makes Vzz more positive, but uneven p orbitals, which aren't counted, often outweigh it.", "The gradient at Pt is what is left of large parts that cancel.", "At Sr1, Sr2, Ag, Al1 and Al2, a coarser mesh of k-points may change the gradient by up to a quarter, or by 0.04 × 10²¹ V/m² where it is small.", "Where the asymmetry is near 1, Vzz's sign and axis say little."]}, "run_times": {"this_property": ["r²SCAN single point with electric field gradients (8 atoms, 2,240 k-points): 89 s on 4 vCPUs (Intel Xeon).", "r²SCAN single point with electric field gradients on a coarser k-mesh as a check (8 atoms, 1,120 k-points): 50 s on 4 vCPUs (Intel Xeon).", "r²SCAN single point (8 atoms, 540 k-points): 37 s on 4 vCPUs (AMD EPYC).", "Together these used 12 vCPU-minutes."]}}